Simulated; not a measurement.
{"formula": "ScMnGa", "space_group": "Imma", "property": "orbital make-up of the electronic states", "method": {"name": "r²SCAN, with Löwdin's projections of the states", "program": "our DFT code", "known_error": "In our tests on 61 crystals, our DFT code and VASP agreed within 0.05 eV on a centre and 1 point on a share nine times in ten, but another choice of orbitals often changes a share by 10 to 60% of itself, and typically moves a centre by 0.1 eV, or by 0.3 for an early metal's d and 0.7 for a metal's p."}, "notes": ["Our DFT code projects the states on free atoms' orbitals, made orthogonal by Löwdin's method, and our own script averages over energy, so counts and shares are approximate.", "A shell's centre is the mean energy of the middle 80% of its filled states, over all its element's atoms, and its marks are the means around their 10% and 90% points. Its count includes its share of the bonds, so a formally empty shell has one too.", "Energies are from the Fermi level, and states are counted down to −12 eV, or −17 for Sc 3d, Ga 4s and Ga 4p. A shell may have gaps between its marks, so its centre is a mean and needn't be a level. Weight in a distant band can pull a mark far out, and the centre too.", "Densities of states are of both spins, and are converged to about 5%, except beside narrow peaks and in dips. Those at the Fermi level are averaged over about 0.1 eV, so beside a steep edge they take in its tail.", "The rest of the states lies in shells that aren't named, such as most elements' outer s, or in no orbital, as between the atoms. Most metals' empty p shells aren't projected on, so their neighbours' counts and shares take in part of that weight.", "The d shell of Sc is wide enough to take in part of the neighbours' states, so its weight in the filled states and at the Fermi level can be too high.", "The remaining notes are on the crystal's structure and ground state.", "r²SCAN can give a metal moments that are too large, or that the real one lacks, and can choose the wrong order.", "r²SCAN's large moments on Mn made several metals' volumes over 5% too large in our tests."], "caution": "The crystal's structure or ground state is in some doubt; see the notes after the results.", "values": {"filled_shells": {"Sc 3d": {"electrons_per_atom": 1.9, "centre_eV": -1.47, "lower_mark_eV": -4.6, "upper_mark_eV": -0.2}, "Mn 3d": {"electrons_per_atom": 5.6, "centre_eV": -2.93, "lower_mark_eV": -3.9, "upper_mark_eV": -0.9}, "Ga 4s": {"electrons_per_atom": 1.2, "centre_eV": -6.84, "lower_mark_eV": -9.0, "upper_mark_eV": -2.6}, "Ga 4p": {"electrons_per_atom": 2.8, "centre_eV": -2.87, "lower_mark_eV": -6.4, "upper_mark_eV": -0.8}}, "states_at_the_fermi_level_per_eV_per_atom": 0.66, "mean_states_per_eV_per_atom_in_ranges_from_the_fermi_level": {"−1.5 to 0 eV": 0.73, "−0.3 to 0 eV": 0.74, "0 to 0.3 eV": 0.62, "0 to 1.5 eV": 0.84}, "shares_at_the_fermi_level_percent": {"Sc 3d": 40, "Mn 3d": 29, "Ga 4p": 13, "Ga 4s": 1, "the rest": 17}, "states_at_the_fermi_level_per_eV_per_atom_of_its_element": {"Sc 3d": 0.8, "Mn 3d": 0.57, "Ga 4s": 0.03, "Ga 4p": 0.25}}, "structure": {"cell": {"a": 5.162, "b": 5.383, "c": 7.402}, "sites": [["Sc", "4e", 0, 0.25, 0.6227], ["Mn", "4c", 0.25, 0.25, 0.25], ["Ga", "4a", 0, 0, 0]], "relaxed_in": "r²SCAN", "starting_structure": "a calculated one from the Alexandria database"}, "ground_state": {"method": "r²SCAN", "program": "our DFT code", "energy_above_hull_meV_per_atom": 35, "magnetic_order": "antiferromagnetic"}, "notes_on_the_results": {"notes": ["Within 1.5 eV of the Fermi level the density of states, per eV and atom and averaged over about 0.1 eV, is highest (1.18) at +0.90 eV. Within 1.5 eV of the Fermi level it is lowest (0.58) at +0.10 eV.", "The remaining notes are on the crystal's structure and ground state.", "The crystal lies 35 meV per atom above another structure of this formula, one from our own calculations in space group P-62m."]}, "run_times": {"this_property": ["Our DFT code, r²SCAN single point with density of states (6 atoms, 10×10×10 k-mesh, 18×18×18 k-mesh for the density of states, spin-polarised): 80 s on 16 vCPUs (AMD EPYC)."]}}